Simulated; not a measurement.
{"step": "Al(CH3)2Cl* → Al(CH3)2* + Cl*", "face": "Ni(111)", "about": "Part of a network of reactions for the thermal atomic layer deposition of Ni on itself. The slab was cut from the crystal at rev-vdW-DF2's lattice (a = 3.497 Å), and is 6.1 Å thick, with its lowest 50% of atoms held. It's a magnet in rev-vdW-DF2, with up to 0.7 μB on an atom, and the learned potentials that proposed its structures take no spin. In rev-vdW-DF2's tests of this slab with Cl, CO and an adatom, a finer k-mesh than the energies' moved an energy of adsorption by up to 0.01 eV (0.8%), a wider cell (where the site was the same) by 0.007 eV (0.4%), and more held layers by 0.01 eV (0.6%), where the percentages are of those energies' mean size. r²SCAN+rVV10 makes the clean slab a stronger magnet than rev-vdW-DF2 does (0.81 μB an atom against 0.65), and can stand apart on it: counted from CH₄ and H₂, it puts a C atom 0.48 eV higher, against at most 0.13 on the pure metals without spin.", "method": "Plane-wave PAW DFT in our DFT code. rev-vdW-DF2 made the structures and vibrations, from starts that learned potentials proposed, and r²SCAN+rVV10, optB88-vdW and RPBE are single points on those structures. optB88-vdW is close kin to rev-vdW-DF2, so their agreement shows little, and RPBE has no dispersion, so it binds large fragments too weakly. A star marks what is adsorbed. Each fragment is alone in its cell on a clean face, where a film that grows is crowded and rough. Energies are electronic, with no zero-point energy unless they say so. The slab is Ni64, with its lowest 32 atoms held, in a cell of 0.85 nm² by 22.5 Å, with a dipole correction. Its k-mesh is 2×2 shifted for structures and 3×3 shifted for energies, which are extrapolated from a Gaussian smearing of 0.2 eV. Each energy had a search for lower electronic states. rev-vdW-DF2's also tested for a magnet, and the other methods have spin only where it found one. Wavenumbers are with the slab held still, so by the reduced mass the stretch of a bond to one of its atoms is too low, by up to about half where that atom is much the lighter. Reactants and products are each at their lowest found, and apart, from runs that aren't among those timed here. For a metal complex that any cycle doses, a whole silane, H2, O2, O3 and N2O, that is only among the forms in which it lands from the gas. Free molecules and solids were relaxed in rev-vdW-DF2 too, in cells and meshes of their own, and each method has one cutoff for them and the slab. Atoms count as bonded within 1.22 times the sum of their covalent radii plus 0.1 Å, and hollows of different stacking aren't told apart.", "search": "The learned potential PET-MAD began 18 scans and 40 guesses with the bonds half made, and refined the lowest, which it also tried at 24 other places. Another learned potential climbed from 32 copies of the lowest tops. A second search began from a low pose of Al(CH3)2Cl* that DFT had relaxed, and DFT also tried pulling that apart. DFT tried 4 of the lowest paths, and a lower one may exist. Moves between sites and conformers are taken to be faster than the step. One calculator jumped between all these structures, which is the likely cause of any warning on its trajectory's energy.", "known_errors": ["Against 15 barriers of small molecules on Ru, Rh, Ir and NiAl, derived from measurements (three are those of functionals that match molecular beams, one of them RPBE), the mean absolute error was 0.41 eV (46% of the mean size) in rev-vdW-DF2, 0.50 (55%) in r²SCAN+rVV10, 0.35 (39%) in optB88-vdW and 0.16 (18%) in RPBE. On average rev-vdW-DF2 put the 7 from the gas 0.56 eV (77%) too low, the 5 splittings on the surface 0.29 eV (31%) too low and the 3 recombinations 0.28 eV (22%) too high. In rev-vdW-DF2, 29 differences between them of over 0.2 eV (0.87 on average) were 58% off, and 86% had the right sign. So rev-vdW-DF2 missed our pass mark (0.2 eV and 25%, with differences under 50% off and 85% right in sign). RPBE met it. Trends between faces are barely tested. No measured case had a halogen, a precursor or a large ligand, or was on Mo or a silicide.", "In all 26 whole reactions that were checked against tabulated enthalpies (of metal halides, carbonyls and RuO₄), all four methods put the way from the gaseous precursor to the film too far uphill, by a mean 1.6 to 1.9 eV a molecule (47% to 57% of the mean size). Their spread doesn't show this error, and how it's shared among the steps is unknown.", "A random 162 steps were searched again on PET-MAD alone, about three times as hard and from another seed. In rev-vdW-DF2 its top was over 0.1 eV lower (about 14% of a typical barrier) in 24, and that much higher in 11. Only 10 of the lower ones were converged saddles that lead to the products, and those were at most 0.5 eV lower.", "As a test of the program alone, VASP made r²SCAN+rVV10 single points on the same structures for 1099 steps of smaller fragments without spin. Its barriers differed from our DFT code's by a mean 0.004 eV (0.6% of their mean size), and by at most 0.03."], "outcome": "The top is a saddle that was converged on DFT's forces, with a negative curvature along its mode. DFT relaxations from its two sides gave the structures before and after it. Those could stop at 0.05 eV/Å, so either may be a shelf and no true minimum.", "top_above_the_reactants_eV": {"rev-vdW-DF2": 0.02, "r²SCAN+rVV10": 0.0, "optB88-vdW": 0.0, "RPBE": -0.02, "range": "0.04 eV, of values near zero (0.02 eV without RPBE)"}, "top_above_the_free_molecule_eV": {"rev-vdW-DF2": -1.51, "r²SCAN+rVV10": -1.85, "optB88-vdW": -1.47, "RPBE": -0.19, "range": "1.66 eV, 132% of their mean size (0.38 eV without RPBE)", "signs": "agree"}, "reaction_energy_eV": {"rev-vdW-DF2": -0.2, "r²SCAN+rVV10": -0.17, "optB88-vdW": -0.19, "RPBE": -0.24, "range": "0.07 eV, 35% of their mean size (0.03 eV without RPBE)", "signs": "agree"}, "rates": {"about": "By transition-state theory, at kT/h over the highest in free energy of the top and the two sides, with no tunnelling, diffusion or count of equivalent paths. Where two fragments meet, a constant is per site, and is to be multiplied by both coverages. The adsorbate's atoms vibrate harmonically on a rigid slab, with imaginary modes and those under 50 cm⁻¹ raised to that, which understates the entropy of what is loosely bound.", "°C": [200, 300, 400], "forward": {"rev-vdW-DF2_zero_point_change_to_the_top_eV": 0.0, "rev-vdW-DF2_prefactor_over_the_top_at_300_°C_per_s": "1.4e+12", "log10_rate_constant_per_s": {"rev-vdW-DF2": [12.0, 12.0, 12.1], "r²SCAN+rVV10": [12.2, 12.2, 12.2], "optB88-vdW": [12.2, 12.2, 12.2], "RPBE": [12.4, 12.3, 12.3], "range": [0.4, 0.3, 0.2], "range_without_RPBE": [0.2, 0.2, 0.1]}}, "backward": {"rev-vdW-DF2_zero_point_change_to_the_top_eV": -0.01, "rev-vdW-DF2_prefactor_over_the_top_at_300_°C_per_s": "2.7e+12", "log10_rate_constant_per_s": {"rev-vdW-DF2": [10.2, 10.6, 10.9], "r²SCAN+rVV10": [10.7, 11.1, 11.3], "optB88-vdW": [10.5, 10.8, 11.1], "RPBE": [10.2, 10.6, 10.9], "range": [0.5, 0.5, 0.4], "range_without_RPBE": [0.5, 0.5, 0.4]}}, "from_the_gas": {"about": "Of an ideal gas that is trapped at every collision, and then either leaves or takes this step, on 15 sites a nm².", "collisions_per_site_and_s_at_10_Pa": [8400.0, 7600.0, 7000.0], "log10_chance_per_collision": {"rev-vdW-DF2": [0.0, 0.0, 0.0], "r²SCAN+rVV10": [0.0, 0.0, 0.0], "optB88-vdW": [0.0, 0.0, 0.0], "RPBE": [-3.7, -3.9, -4.0], "range": [3.7, 3.9, 4.0], "range_without_RPBE": [0.0, 0.0, 0.0]}}}, "in_rev-vdW-DF2": {"apart": {"Al(CH3)2Cl*": "Al to 3 Ni; C to 1 Ni; Cl to 3 Ni", "Al(CH3)2*": "Al to 3 Ni; C to 1 Ni", "Cl*": "Cl to 3 Ni"}, "along_the_path": {"before": {"eV_against_the_top_on_the_structures_mesh": -0.01, "parting_Al1–Cl10_Å": 2.83, "bonded": "Al to 3 Ni; C to 1 Ni; Cl to 3 Ni"}, "top": {"eV_against_the_top_on_the_structures_mesh": 0.0, "parting_Al1–Cl10_Å": 2.68, "bonded": "Al to 3 Ni; C to 1 Ni; Cl to 2 Ni"}, "after": {"eV_against_the_top_on_the_structures_mesh": -0.11, "parting_Al1–Cl10_Å": 3.19, "bonded": "Al to 3 Ni; C to 1 Ni; Cl to 3 Ni"}}, "at_the_top": {"bonds_to_the_slab_Å": {"Al1–Ni(s)": [2.37, 2.41, 2.45], "C6–Ni(s)": [2.15], "Cl10–Ni(s)": [2.32, 2.36]}, "own_bonds_Å": {"Al1–C2": 1.96, "Al1–C6": 2.12, "Al1–Cl10": 2.68}, "bader_charge_e": 0.32, "bader_charges_e": {"Al1": 2.09, "C2": -0.71, "C6": -0.62, "Cl10": -0.57}, "work_function_eV": {"clean": 5.33, "with_it": 4.77}, "d_band_centre_of_the_bonded_atoms_when_clean_eV": -1.46, "moment_of_the_cell_μB": {"clean": 41.45, "with_it": 40.68}, "largest_move_of_a_slab_atom_Å": 0.23, "wavenumbers_cm-1": "28i 64 84 98 109 111 137 149 169 191 202 281 413 457 634 649 663 676 1155 1173 1357 1370 1394 1403 2860 2905 2933 2969 3008 3016", "structure_Å": "Al1 0.00 0.00 1.98; C2 -0.38 -0.89 3.68; H3 0.16 -0.44 4.52; H4 -1.46 -0.85 3.90; H5 -0.10 -1.96 3.61; C6 0.07 2.09 2.33; H7 0.23 3.14 2.03; H8 -0.89 2.09 2.88; H9 0.90 1.88 3.03; Cl10 2.68 -0.20 2.00; Ni(s) 1.40 -0.56 0.04; Ni(s) 0.12 1.65 0.22; Ni(s) -1.12 -0.56 -0.03; Ni(s) 3.90 -0.54 0.05"}}, "doubts": ["Some of these results are doubtful; see the notes after them."], "notes_on_the_results": {"doubts": ["Al(CH3)2Cl* has a pose 0.14 eV lower in rev-vdW-DF2 that counts as broken, though its Al–C distance is only 2.81 Å, so its energy depends on where a bond is taken to end.", "On PET-MAD the molecule broke as it landed in 107 of 112 tries, so it probably also has a faster way to split than this one."]}, "run_times": ["a search for a fragment's poses with the learned potential PET-MAD (74 atoms): 1,285 s on 16 vCPUs (AMD EPYC).", "a search for a step's saddles with the learned potential PET-MAD, 2 runs (74 atoms): 1,098 to 1,315 s each on 16 vCPUs (AMD EPYC, Intel Xeon).", "rev-vdW-DF2 search for a saddle and its ends in our DFT code, with the learned potential PET-MAD choosing the steps, 4 runs (74 atoms): 993 to 6,950 s each on 16 vCPUs (AMD EPYC, Intel Xeon).", "rev-vdW-DF2 relaxation of a slab in our DFT code (64 atoms): 78 s on 16 vCPUs (AMD EPYC).", "rev-vdW-DF2 single point on a slab in our DFT code, with a search for lower electronic states, 3 runs (64 to 74 atoms): 145 to 303 s each on 16 vCPUs (AMD EPYC, Intel Xeon).", "r²SCAN+rVV10 single point on a slab in our DFT code, with a search for lower electronic states, 2 runs (64 to 74 atoms): 550 to 633 s each on 16 vCPUs (AMD EPYC, Intel Xeon).", "optB88-vdW single point on a slab in our DFT code, with a search for lower electronic states, 2 runs (64 to 74 atoms): 158 to 246 s each on 16 vCPUs (AMD EPYC, Intel Xeon).", "RPBE single point on a slab in our DFT code, with a search for lower electronic states, 2 runs (64 to 74 atoms): 275 to 316 s each on 16 vCPUs (Intel Xeon).", "searches for saddles and their ends with a learned potential, and not DFT (74 atoms): 25 s on one shared H100.", "rev-vdW-DF2 force constants of an adsorbate by finite differences in our DFT code, 2 runs (74 atoms): 653 to 1,254 s each on 16 vCPUs (AMD EPYC, Intel Xeon)."]}